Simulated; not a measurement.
{"formula": "FeCrF5", "space_group": "P-1", "property": "refractive index and optical absorption", "method": {"name": "r²SCAN+U by independent particles, moved to HSE06's gap, without excitons, local fields, phonons or spin–orbit coupling", "program": "dft", "known_error": "We have no test on magnets, and in our tests on 54 other crystals with direct gaps over 1.2 eV, it missed the refractive index measured below the gap by 3% on average."}, "notes": ["In a magnet one shift for all transitions is crude, and those within an ion's own shell, which colour many such crystals, are missing.", "The onsets share the error of HSE06's gap. In our tests on 44 magnetic insulators of 3d metals, HSE06 missed the measured gap, mostly an edge of absorption, by 0.7 eV on average, and was usually too wide.", "Coordinates of k are in the reciprocal axes of the conventional cell.", "The remaining notes are on the crystal's structure and ground state.", "In our tests on five chlorides and bromides, the gap in r²SCAN with a U was up to 1.5 eV too narrow. We have tested no fluoride, whose gap may be several eV too narrow.", "r²SCAN+U can choose the wrong magnetic order, or give one to a crystal that really has none.", "With a U, an order of the d orbitals can distort a crystal far more than it really does."], "caution": "Some of these results are doubtful; see the notes after them.", "structure": {"cell": {"a": 5.189, "b": 5.349, "c": 7.392, "alpha": 98.69, "beta": 110.15, "gamma": 106.46}, "sites": [["Fe", "2i", 0.2485, 0.4995, 0.7466], ["Cr", "1a", 0, 0, 0], ["Cr", "1f", 0.5, 0, 0.5], ["F", "2i", 0.1392, 0.7861, 0.8544], ["F", "2i", 0.2178, 0.6739, 0.4923], ["F", "2i", 0.2569, 0.9603, 0.2343], ["F", "2i", 0.2987, 0.3234, 0.0164], ["F", "2i", 0.3128, 0.2063, 0.6038]], "relaxed_in": "r²SCAN+U (U = 2.5 eV on Fe and 1 eV on Cr)", "starting_structure": "a calculated one from the Alexandria database"}, "values": {"refractive_index_at_long_wavelengths": 1.57, "electronic_permittivity": 2.46, "refractive_index_at_589_nm": 1.59, "refractive_index_at_589_nm_by_polarisation": {"at 42° from c": 1.56, "at 35° from a": 1.59, "at 27° from b": 1.6}, "birefringence_at_long_wavelengths": 0.034, "birefringence_at_589_nm": 0.038, "abbe_number": 41, "onset_of_direct_absorption_at_1_per_μm_eV": 3.86, "onset_above_band_gap_eV": 0.51, "onset_of_direct_absorption_at_10_per_μm_eV": 5.77, "direct_absorption_at_589_nm_per_μm": 0, "efficiency_of_an_ideal_solar_cell_0.5_μm_thick_by_direct_absorption_percent": 0.5}, "ground_state": {"method": "r²SCAN+U", "program": "dft", "energy_above_hull_meV_per_atom": 33, "magnetic_order": "ferrimagnetic"}, "notes_on_the_results": {"notes": ["Every transition is moved up by 0.88 eV, which makes the least direct gap 3.46 eV, as in HSE06. The band gap in HSE06 is 3.35 eV, and without a phonon or the flip of a spin nothing is absorbed between the two.", "The transition across r²SCAN+U's least direct gap, at a point near k = (0.27, 0.25, −0.27), is weak: its Kane energy 2|p|²/m is 0.01 eV, as a mean over polarisations. No transition at that point up to 3.0 eV higher has a mean Kane energy of 1 eV.", "Direct absorption that is under 1 per μm, but can still matter in a thick piece, begins at the least direct gap of 3.46 eV.", "Some polarisation reaches 1 per μm at 3.52 eV, but from 4.25 to 4.83 eV none does, and only at 5.00 eV do they all. The first polarisation lies at 53° from a and the last at 7° from c, 59° apart. In between, the strongest absorption falls back to 0.00 per μm, at 4.36 eV.", "Up to 10 eV, the mean ε₂, smoothed, has peaks of 0.15 at 4.0 eV, 1.1 at 6.0 eV, 2.5 at 8.6 eV and 2.8 at 9.8 eV.", "A weaker band lies below the main absorption, and the onset at 1 per μm may be either's.", "The remaining notes are on the crystal's structure and ground state.", "The crystal's relaxation moved far from the starting structure.", "The crystal's relaxation began in space group C2/c with 14 atoms in the primitive cell, and didn't keep that symmetry."]}, "run_times": {"this_property": ["HSE06 single point with band energies (14 atoms, 48 k-points, bands at 8 k-points, spin-polarised): 61 s on 16 vCPUs (AMD EPYC).", "r²SCAN+U single point with independent-particle optics, 2 runs (14 atoms, 245 k-points, spin-polarised): 78 s (1 k-point for the optics, 42 empty bands) and 20 min (60 empty bands) on 16 vCPUs (AMD EPYC).", "Together these used 6.0 vCPU-hours."]}}